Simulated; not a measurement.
{"formula": "MnSc2Se4", "space_group": "Fd-3m", "property": "orbital make-up of the electronic states", "method": {"name": "r²SCAN, with Löwdin's projections of the states", "program": "our DFT code", "known_error": "In our tests on 61 crystals, our DFT code and VASP agreed within 0.05 eV on a centre and 1 point on a share nine times in ten, but another choice of orbitals often changes a share by 10 to 60% of itself, and typically moves a centre by 0.1 eV, or by 0.3 for an early metal's d and 0.7 for a metal's p."}, "notes": ["Our DFT code projects the states on free atoms' orbitals, made orthogonal by Löwdin's method, and our own script averages over energy, so counts and shares are approximate.", "A shell's centre is the mean energy of the middle 80% of its filled states, over all its element's atoms, and its marks are the means around their 10% and 90% points. Its count includes its share of the bonds, so a formally empty shell has one too.", "Energies are from the valence-band top, and states are counted down to −12 eV, or −17 for Sc 3d and Se 4p. A shell may have gaps between its marks, so its centre is a mean and needn't be a level. Weight in a distant band can pull a mark far out, and the centre too.", "The shares of the highest filled and the lowest empty state are means over any states that are degenerate with them. Those within 0.3 eV can differ, since a flatter band nearby can outweigh that state.", "The rest of the states lies in shells that aren't named, such as most elements' outer s, or in no orbital, as between the atoms. Most metals' empty p shells aren't projected on, so their neighbours' counts and shares take in part of that weight.", "The d shell of Sc is wide enough to take in part of the neighbours' states, so its weight in the filled states can be too high.", "These states are calculated without spin–orbit coupling, which would split Se 4p.", "The remaining notes are on the crystal's structure and ground state.", "r²SCAN can choose the wrong magnetic order, or give one to a crystal that really has none."], "caution": "The crystal's structure or ground state is in some doubt; see the notes after the results.", "structure": {"origin_choice": 2, "cell": {"a": 11.119}, "sites": [["Mn", "8a", 0.125, 0.125, 0.125], ["Sc", "16d", 0.5, 0.5, 0.5], ["Se", "32e", 0.2564, 0.2564, 0.2564]], "relaxed_in": "r²SCAN", "starting_structure": "a calculated one from the Materials Project"}, "values": {"filled_shells": {"Mn 3d": {"electrons_per_atom": 5.3, "centre_eV": -2.85, "lower_mark_eV": -3.9, "upper_mark_eV": -1.1}, "Sc 3d": {"electrons_per_atom": 1.6, "centre_eV": null, "lower_mark_eV": null, "upper_mark_eV": -1.1}, "Se 4p": {"electrons_per_atom": 4.9, "centre_eV": -2.33, "lower_mark_eV": -4.0, "upper_mark_eV": -0.9}}, "shares_within_0.3_eV_of_the_valence_band_top_percent": {"Se 4p": 79, "Mn 3d": 14, "Sc 3d": 6, "the rest": 2}, "shares_within_0.3_eV_of_the_conduction_band_bottom_percent": {"Sc 3d": 76, "Mn 3d": 5, "Se 4p": 4, "the rest": 15}, "shares_of_the_highest_filled_state_percent": {"Se 4p": 82, "Mn 3d": 14, "Sc 3d": 3, "the rest": 2}, "shares_of_the_lowest_empty_state_percent": {"Sc 3d": 74, "Se 4p": 2, "the rest": 24}}, "ground_state": {"method": "r²SCAN", "program": "our DFT code", "energy_above_hull_meV_per_atom": 0, "magnetic_order": "antiferromagnetic"}, "notes_on_the_results": {"notes": ["Part of Sc 3d lies far down, among the s bands, which pull its lower mark down to −8.4 eV, and can pull its centre too, which comes out at −2.46 eV, so neither is given as a value.", "The remaining notes are on the crystal's structure and ground state.", "Without a U, the gap in r²SCAN of a compound with moments on an open d shell can be several times too narrow."]}, "run_times": {"this_property": ["Our DFT code, r²SCAN single point with density of states (28 atoms, 48 k-points, 245-point k-mesh for the density of states, spin-polarised): 1.7 min on 16 vCPUs (AMD EPYC)."]}}